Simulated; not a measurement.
{"formula": "Li5TaO5", "space_group": "C2/m", "property": "point defect", "of": {"defect": "interstitial O"}, "method": {"name": "HSE06 supercell at one k-point, with the atoms held where r²SCAN left them after a search in PBEsol, and corrected for its size", "program": "VASP 6.6.1, with our DFT code for the band gap and the permittivities, and pydefect 0.10.1 for the correction", "known_error": "This sort of defect wasn't checked systematically, but donors' levels deeper than 0.1 eV were 0.3 eV from measured ones on average, and anion vacancies' 0.5 eV."}, "notes": ["Charges from +2 to −2 were calculated, in a supercell of 88 atoms whose images lie 9.7 Å apart. There, at one mean-value k-point, away from Γ, VASP relaxed 19 defect structures with PBEsol, and then, with r²SCAN, the best at each charge that the defect held. A relaxation stops, often at its first step in the second functional, once it is predicted to gain under 4 meV more in the first or 8 meV in the second, and that gain is counted. One that runs out of steps may have up to 50 meV left. The size correction (after Kumagai and Oba) uses a static permittivity of 12 to 33 by axis.", "Each charge's spin was chosen at a k-point that splits degenerate levels, and in PBEsol unless another came close there, so a higher one may be the true one. Only its likeliest places were calculated, so a lower one may have been missed. Only the nearest neighbours are listed, so longer bonds may be left out.", "The remaining notes are on the crystal's structure and ground state.", "In a wide-gap oxide of Ti, V, Nb, Ta, Mo or W, the gap in r²SCAN is typically 0 to 15% below the measured edge of absorption, by our tests."], "caution": "Some of these results are doubtful; see the notes after them.", "values": {"host_band_gap_eV": 5.37, "stable_charges": [2, 1, 0, -1, -2], "transition_levels": [{"charges": "+2/+1", "above_valence_band_eV": 0.92, "below_conduction_band_eV": 4.44}, {"charges": "+1/0", "above_valence_band_eV": 1.11, "below_conduction_band_eV": 4.26}, {"charges": "0/-1", "above_valence_band_eV": 1.55, "below_conduction_band_eV": 3.82}, {"charges": "-1/-2", "above_valence_band_eV": 2.46, "below_conduction_band_eV": 2.91}]}, "structure": {"cell": {"a": 9.709, "b": 3.993, "c": 5.794, "beta": 108.64}, "sites": [["Li", "2a", 0, 0, 0], ["Li", "4i", 0.2856, 0, 0.1535], ["Li", "4i", 0.3081, 0, 0.6393], ["Ta", "2c", 0, 0, 0.5], ["O", "2d", 0, 0.5, 0.5], ["O", "4i", 0.1459, 0, 0.3265], ["O", "4i", 0.1569, 0, 0.8177]], "relaxed_in": "r²SCAN", "starting_structure": "a calculated one from the Materials Project"}, "ground_state": {"method": "r²SCAN", "program": "our DFT code", "energy_above_hull_meV_per_atom": 4, "magnetic_order": "none"}, "notes_on_the_results": {"notes": ["VASP then ran HSE06 on five of the defect's structures and on the perfect cell, with the atoms held. Those are the states that were stable in r²SCAN or might become so, and the hybrid hasn't tested any other charge. The valence-band top is the perfect cell's highest level, moved by r²SCAN's step from its k-point to the true top, and the gap of 5.4 eV is HSE06's by our DFT code. These values leave out spin–orbit coupling, which narrows the ground state's gap by 0.05 eV.", "As the Fermi level rises through the gap, the defect's charge goes from +2 to +1, then 0, then −1, then −2. (+2/+1) lies 0.92 eV above the valence-band top and 4.44 eV below the conduction-band bottom. (+1/0) lies 1.11 eV above the valence-band top and 4.26 eV below the conduction-band bottom. (0/−1) lies 1.55 eV above the valence-band top and 3.82 eV below the conduction-band bottom. (−1/−2) lies 2.46 eV above the valence-band top and 2.91 eV below the conduction-band bottom.", "Counting from the valence-band top, the study from r²SCAN's energies, in the same gap, has (+2/+1) at 0.76 eV; (+1/0) at 1.14 eV; (0/−1) at 1.38 eV; (−1/−2) at 2.48 eV.", "At a charge of −2, it has 6 Li at 1.78 to 1.96 Å. At a charge of −1, with one unpaired electron and 88% of the atoms' spin on one O, it has 4 Li at 1.86 to 2.00 Å. At a charge of 0, it has 1 O at 1.53 Å and 1 Li at 1.82 Å. At a charge of +1, with one unpaired electron and 61% of the atoms' spin on one O, it has 1 O at 1.39 Å. At a charge of +2, it has 2 O at 1.48 Å.", "At a charge of +1, HSE06 leaves a force of 1.1 eV/Å, net of any in the perfect cell, on an atom, so that state might gain up to some tenths of an eV by relaxing.", "The charge +1 is stable by only 0.10 eV, which is within this method's error, so it may not be stable at all. In the study in r²SCAN, the last hole at a charge of +2 is bound hardly more deeply, if at all, than one that traps itself in the perfect crystal, which gains 0.81 eV with its self-interaction avoided. So it may belong or pass to the host, and that charge may not be stable. In such a compound of Ta, HSE06's gap may be too wide as well as too narrow, and the levels' depths err with it.", "The remaining notes are on the crystal's structure and ground state.", "Learned potentials relaxed some other structures of this formula and put them higher, and DFT didn't calculate them, so one may still be lower."]}, "run_times": {"this_property": ["Our DFT code, r²SCAN single point (11 atoms, 100 k-points): 6 s on 4 vCPUs (AMD EPYC).", "Our DFT code, HSE06 single point with band energies (11 atoms, 50 k-points, bands at 5 k-points): 25 s on 16 vCPUs (AMD EPYC).", "Our DFT code, r²SCAN single point with band energies (11 atoms, 240 k-points, bands at 4 k-points): 8 s on 4 vCPUs (AMD EPYC).", "Our DFT code, r²SCAN DFPT Γ-point phonons, permittivity and Born charges with their ground state (11 atoms, 100 k-points, further k-points of its own for the field's response): 19 s on 16 vCPUs (AMD EPYC).", "pydefect, finite-size charge corrections, 21 runs: 2 to 4 s each on 4 vCPUs, summing to 55 s.", "Its runs, timed or not, include those on the perfect crystal, and the semilocal search for the defect's structures."]}}